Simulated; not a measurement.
{"formula": "CdGeP2", "space_group": "I-42d", "property": "relaxed structure and ground state", "method": {"name": "PBE+D3", "program": "dft", "in_general": "The crystal is relaxed with density functional theory in a plane-wave PAW code, using PBE+D3, with spin. That is PBE, a GGA functional, with the D3(BJ) correction for dispersion forces. DFT starts from a learned potential's guess (PET-MAD or PET-OMat) where that lies near the starting structure, and from the starting structure too where the guess goes far. A few collinear magnetic orders are tried wherever a moment survives, and the relaxation keeps the starting symmetry unless such an order lowers it. All this is at 0 K, for perfectly ordered crystals, without zero-point energy, spin–orbit coupling or a Hubbard U."}, "values": {"volume_Å3_per_atom": 22.23, "density_g_per_cm3": 4.61, "formation_energy_eV_per_atom": -0.091, "band_gap_eV": 0.86, "least_direct_gap_eV": 0.86, "magnetic_order": "none"}, "structure": {"cell": {"a": 5.736, "c": 10.813}, "sites": [["Cd", "4a", 0, 0, 0], ["Ge", "4b", 0, 0, 0.5], ["P", "8d", 0.2811, 0.25, 0.125]], "relaxed_in": "PBE+D3", "starting_structure": "a measured one from the Crystallography Open Database", "before_relaxation": {"space_group": "I-42d", "cell": {"a": 5.738, "c": 10.765}, "sites": [["Cd", "4a", 0, 0, 0], ["Ge", "4b", 0, 0, 0.5], ["P", "8d", 0.2839, 0.25, 0.125]]}}, "measured": ["Measured at an unlisted temperature: a = 5.738 Å and c = 10.765 Å (Zeitschrift für Kristallographie 155, 319, 1981; COD 8103559). The relaxed volume is 0.4% larger. In the measured cell, the relaxed fractional coordinates put every atom within 0.02 Å of its measured place."], "notes_on_the_results": {"notes": ["Relaxed CdGeP₂: space group I-42d, 8 atoms in the primitive cell, 22.23 Å³ per atom, 4.61 g/cm³", "Neighbours: Cd has 4 P at 2.55 Å [CdP₄ tetrahedron, angles 106 to 116°]. Ge has 4 P at 2.34 Å [GeP₄ tetrahedron]. P has 2 Ge at 2.34 Å and 2 Cd at 2.55 Å. The shortest Cd–Cd distance is 3.94 Å, Cd–Ge 3.94 Å and Ge–Ge 3.94 Å.", "Formation energy: −0.091 eV per atom, from hcp Cd (space group P6_3/mmc), Ge (space group Fd-3m) and black P (space group Cmce; measured enthalpies start from red P or else from white P, which lies higher).", "Magnetism: no moments survive from a start with parallel spins.", "Band gap (PBE+D3): 0.86 eV, direct, at Γ."]}, "run_times": {"this_calculation": ["PBE+D3 single point, 3 runs (8 atoms): from 3 s (256 k-points) to 5 s (75 k-points, spin-polarised) on 4 vCPUs (AMD EPYC), summing to 11 s.", "PBE+D3 relaxation (8 atoms, 5×5×5 k-mesh, 4 steps): 8 s on 4 vCPUs (AMD EPYC).", "PBE+D3 single point with band energies, 2 runs (8 atoms, 147 k-points): 3 s (bands at 3 k-points) and 10 s (bands at 90 k-points) on 4 vCPUs (AMD EPYC).", "s-dftd3, D3 dispersion energies at several volumes (8 atoms): 1 s on 4 vCPUs (AMD EPYC).", "Together these used 2.2 vCPU-minutes."]}}